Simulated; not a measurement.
{"formula": "BPO4", "space_group": "I-4", "property": "Seebeck coefficient against doping and temperature", "of": {"carriers": "holes"}, "method": {"name": "Boltzmann equation at a constant relaxation time, on HSE06's bands with spin–orbit coupling, as our own script fitted them to its levels and r²SCAN's", "program": "The DFT code and BoltzTraP2 26.3.1"}, "notes": ["BoltzTraP2 interpolated the bands from 237 k-points that symmetry leaves distinct, and misses further points near the edges by about 1 meV.", "Each mass is that of one parabolic band with as many holes and the same conductivity or Seebeck coefficient.", "The values without an axis are for grains of all orientations side by side.", "While one sign of carrier conducts, the coefficient depends on how the relaxation time changes with energy, and not on its length. The second set of values has scattering in proportion to the density of states, which in doped crystals missed measurements by more, nearly always falling short, and sometimes had the wrong sign.", "Doping only moves the Fermi level in the static crystal's bands, which is crude at 10²¹ per cm³. Phonon drag and polarons are left out, and whether the crystal can be so doped or so heated isn't calculated.", "The remaining notes are on the crystal's structure and ground state.", "The gap in r²SCAN is typically 20 to 30% too narrow, by our tests."], "caution": "Some of these results are doubtful; see the notes after them.", "structure": {"cell": {"a": 4.351, "c": 6.66}, "sites": [["B", "2a", 0, 0, 0], ["P", "2c", 0, 0.5, 0.25], ["O", "8g", 0.1387, 0.2414, 0.1231]], "relaxed_in": "r²SCAN", "starting_structure": "a measured one from the Crystallography Open Database"}, "values": {"net_doping_per_cm3": [1e+18, 1e+19, 1e+20, 1e+21], "seebeck_coefficient_microvolt_per_K": {"300 K": [819, 621, 423, 231], "600 K": [888, 690, 492, 294], "900 K": [917, 718, 520, 321]}, "seebeck_coefficient_with_scattering_by_density_of_states_microvolt_per_K": {"300 K": [734, 536, 340, 157], "600 K": [837, 639, 441, 246], "900 K": [890, 692, 494, 297]}, "seebeck_coefficient_by_axis_microvolt_per_K": {"a": {"300 K": [825, 626, 429, 238], "600 K": [898, 699, 501, 303], "900 K": [926, 728, 530, 331]}, "c": {"300 K": [810, 611, 414, 220], "600 K": [870, 672, 473, 275], "900 K": [895, 697, 498, 299]}}, "conductivity_over_relaxation_time_1e18_per_ohm_m_s": {"300 K": [0.0074, 0.074, 0.74, 7.1], "600 K": [0.0047, 0.047, 0.47, 4.5], "900 K": [0.0033, 0.033, 0.33, 3.3]}, "conductivity_over_relaxation_time_by_axis_1e18_per_ohm_m_s": {"a": {"300 K": [0.0069, 0.069, 0.69, 6.7], "600 K": [0.0047, 0.047, 0.47, 4.5], "900 K": [0.0035, 0.035, 0.35, 3.4]}, "c": {"300 K": [0.0084, 0.083, 0.83, 7.9], "600 K": [0.0047, 0.047, 0.47, 4.5], "900 K": [0.0031, 0.031, 0.31, 2.9]}}, "fermi_level_below_the_valence_band_top_eV": {"300 K": [-0.18, -0.12, -0.06, 0.01], "600 K": [-0.42, -0.31, -0.19, -0.06], "900 K": [-0.69, -0.51, -0.33, -0.15]}, "conductivity_mass_in_electron_masses": {"300 K": [3.8, 3.8, 3.8, 4.0], "600 K": [6.0, 6.0, 6.0, 6.2], "900 K": [8.4, 8.4, 8.5, 8.7]}, "seebeck_mass_in_electron_masses": {"300 K": [12, 12, 12, 13], "600 K": [11, 11, 11, 10], "900 K": [8.8, 8.8, 8.8, 8.7]}, "highest_power_factor_over_relaxation_time_1e10_W_per_m_K2_s": {"300 K": 38, "600 K": 39, "900 K": 34}, "doping_at_that_power_factor_per_cm3": {"300 K": 1e+21, "600 K": 1e+21, "900 K": 1e+21}, "seebeck_coefficient_at_that_power_factor_microvolt_per_K": {"300 K": 231, "600 K": 294, "900 K": 321}, "gap_of_these_bands_eV": 9.51}, "ground_state": {"method": "r²SCAN", "program": "dft", "energy_above_hull_meV_per_atom": 0, "magnetic_order": "none"}, "notes_on_the_results": {"notes": ["The bands are r²SCAN's, corrected by a fit to HSE06's own levels at 62 k-points. Near the edges the fit misses a point that is left out of it by about 1 meV, on average.", "The bands have a gap of 9.51 eV, against a gap of 8.26 eV in r²SCAN with spin–orbit coupling.", "Within 0.3 eV of their top, the valence bands have maxima at the zone-boundary point k = (0, 0, 1) (one valley, shared by 2 bands), at the zone-boundary point k = (0.5, 0, 0.5) (4 valleys, 0.01 eV lower), at a point near k = (0.44, 0.37, 0.01) (4 valleys, 0.05 eV lower) and at the zone-boundary point k = (0.5, 0.5, 0) (2 valleys, with one spin, 0.15 eV lower). Here k is in the reciprocal axes of the conventional cell. Valleys with a barrier of under 15 meV between them count as one. Where the coupling parts the spins, a valley that is named for a point may lie beside it.", "The highest power factor is sought among the dopings of 10¹⁷ to 10²¹ per cm³ that give the coefficient the carriers' own sign, and leave the Fermi level within 0.5 eV of the gap. At 300, 600 and 900 K it is still rising at one of those limits."], "on_the_method": {"known_error": "In our only tests with gaps over 1 eV in r²SCAN, on three oxides and TiCoSb, whose gaps reach 2.2 eV, it fell short of all 14 measured coefficients, typically by a third."}}, "run_times": {"this_property": ["r²SCAN+SOC single point with band energies, 2 runs (6 atoms, 144 k-points): 8 s (bands at 87 k-points) and 10 s (bands at 155 k-points) on 16 vCPUs (AMD EPYC).", "r²SCAN+SOC single point with band energies, 3 runs (6 atoms, 144 k-points): from 9 s (bands at 15 k-points) to 13 s (bands at 14 k-points) on 4 vCPUs (AMD EPYC), summing to 32 s.", "Gaussian-process model of a hybrid's correction to the bands, 3 runs: 2 s each on 4 vCPUs (AMD EPYC), summing to 6 s.", "HSE06+SOC single point with band energies, 2 runs (6 atoms, 75 k-points, light settings): 32 s (bands at 20 k-points) and 35 s (bands at 28 k-points) on 16 vCPUs (AMD EPYC).", "BoltzTraP2, band interpolation and Boltzmann transport (6 atoms, 12 bands, 237 irreducible k-points): 15 s on 4 vCPUs (AMD EPYC).", "BoltzTraP2, band interpolation and search for valleys (6 atoms, 12 bands, 237 irreducible k-points): 6 s on 4 vCPUs (AMD EPYC).", "Together these used 27 vCPU-minutes."]}}